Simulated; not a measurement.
{"formula": "Sb2SeS2", "space_group": "R-3m", "property": "point defect", "of": {"defect": "S vacancy"}, "method": {"name": "HSE06 supercell at one k-point, with the atoms held where r²SCAN+rVV10 left them after a search in PBEsol, and corrected for its size", "program": "VASP 6.6.1, with our DFT code for the band gap and the permittivities, and pydefect 0.10.1 for the correction", "known_error": "Seven anion vacancies' levels were 0.5 eV from measured ones on average."}, "notes": ["Charges from +2 to 0 were calculated, in a supercell of 50 atoms whose images lie 10.4 Å apart. There, at one mean-value k-point, away from Γ, VASP relaxed seven defect structures with PBEsol, and then, with r²SCAN+rVV10, the best at each charge that the defect held. A relaxation stops, often at its first step in the second functional, once it is predicted to gain under 4 meV more in the first or 8 meV in the second, and that gain is counted. One that runs out of steps may have up to 50 meV left. The size correction (after Kumagai and Oba) uses a static permittivity of 13 to over 200 by axis.", "A shallow level's depth isn't the hybrid's own, since the model takes its mass and permittivity from the study in r²SCAN.", "The remaining notes are on the crystal's structure and ground state.", "Without spin–orbit coupling, a narrow gap in r²SCAN+rVV10 of a compound of Sb, Te, Hg or Tl can be too wide as well as too narrow.", "With spin–orbit coupling a gap in r²SCAN+rVV10 is usually too narrow, so it needn't be nearer the real one than the gap without."], "caution": "Some of these results are doubtful; see the notes after them.", "structure": {"cell": {"a": 3.938, "c": 28.288}, "sites": [["Sb", "6c", 0, 0, 0.4013], ["Se", "3a", 0, 0, 0], ["S", "6c", 0, 0, 0.2158]], "relaxed_in": "r²SCAN+rVV10", "starting_structure": "a calculated one from the Open Quantum Materials Database"}, "values": {"host_band_gap_eV": 0.88, "stable_charges": [2, 1, 0], "further_charges_may_be_stable": true, "transition_levels": [{"charges": "+2/+1", "above_valence_band_eV": 0.88, "below_conduction_band_eV": 0.0, "kind": "shallow donor"}, {"charges": "+1/0", "above_valence_band_eV": 0.88, "below_conduction_band_eV": 0.0, "kind": "shallow donor"}]}, "ground_state": {"method": "r²SCAN+rVV10", "program": "our DFT code", "energy_above_hull_meV_per_atom": 76, "magnetic_order": "none"}, "notes_on_the_results": {"notes": ["VASP then ran HSE06 on three of the defect's structures and on the perfect cell, with the atoms held. Those are the states that were stable in r²SCAN or might become so, and the hybrid hasn't tested any other charge. The valence-band top is the perfect cell's highest level, moved by r²SCAN's step from its k-point to the true top, and the gap of 0.9 eV is HSE06's by our DFT code. These values leave out spin–orbit coupling, which narrows the ground state's gap by 0.11 eV.", "As the Fermi level rises through the gap, the defect's charge goes from +2 to +1, then 0. (+2/+1) is shallow: no deeper state of its electron was found, and a hydrogen-like model with a calculated band mass of 0.22 free-electron masses binds it by under 0.01 eV. (+1/0) is shallow: no deeper state of its electron was found, and a hydrogen-like model with a calculated band mass of 0.22 free-electron masses binds it by under 0.01 eV. No negative state was found to be stable in the gap.", "Counting from the valence-band top, the study from r²SCAN+rVV10's energies, in the same gap, has (+2/0) at 0.78 eV.", "At a charge of +2, its 3 nearest Sb (at first 2.67 Å away) move about 0.1 Å outwards.", "No run was made at a negative charge, since the search stops where PBEsol shows no level of the defect's own for more electrons, so such a state isn't ruled out."]}, "run_times": {"this_property": ["Our DFT code, r²SCAN single point, 2 runs (5 atoms): 3 s (100 k-points) and 5 s (392 k-points) on 4 vCPUs (AMD EPYC).", "Our DFT code, r²SCAN single point with band energies, 4 runs (5 atoms): from 7 s (242 k-points, bands at 33 k-points) to 11 s (242 k-points, bands at 104 k-points) on 4 vCPUs, summing to 32 s.", "Our DFT code, HSE06 single point with band energies (5 atoms, 121 k-points, bands at 5 k-points): 53 s on 16 vCPUs (Intel Xeon).", "Our DFT code, r²SCAN DFPT Γ-point phonons, permittivity and Born charges with their ground state (5 atoms, 392 k-points, further k-points of its own for the field's response): 44 s on 16 vCPUs (Intel Xeon).", "Our DFT code, r²SCAN DFPT Γ-point phonons with their ground state (5 atoms, 1,350 k-points): 30 s on 16 vCPUs (Intel Xeon).", "pydefect, finite-size charge corrections, 8 runs: 2 to 4 s each on 4 vCPUs, summing to 23 s.", "Its runs, timed or not, include those on the perfect crystal, and the semilocal search for the defect's structures."]}}